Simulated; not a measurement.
{"material": "amorphous Si₁₆Sb₁₂Te₄₉S₂₃", "family": "selector and phase-change alloys", "design": {"base": "Te", "second": "Si", "second_percent": 16, "third": "Sb", "third_percent": 12, "fourth": "S", "fourth_percent": 23}, "nominal_atomic_percent": {"S": 23.0, "Sb": 12.0, "Si": 16.0, "Te": 49.0}, "method": "One cell of this glass, which learned potentials quenched from the melt and DFT then relaxed. One cell's values scatter about the glass's. The melts were cooled under a load, which was chosen to bring six trial glasses near their measured densities. So fast a quench leaves more disorder than a real glass has, and the composition may really crystallise or unmix. VASP then calculated the cells in r²SCAN+rVV10 at one k-point, without spin. A learned potential proposes how the ions follow a strain or a field, and directions in which it slides are pinned. That can leave one cell's modulus a fifth too high. The moduli are Voigt's averages, an upper bound. Neighbours are counted within 0.4 Å of the sum of their covalent radii but not across four-membered rings, and their means are over the atoms. The mean bond length averages each kind of bond's median. The formation energy is from the elements' crystals and molecules, with no correction. The electrons' responses are plain r²SCAN's. The spectrum is of independent electrons on a finer mesh, with the empty bands raised by HSE06's shift. Tauc's line is fitted where α is 100,000 to 400,000 per cm. The index is at 1550 nm, from that spectrum alone. The index leaves out the defects' absorption, below the Tauc gap or under 0.25 eV in r²SCAN. A nearly gapless cell's index can be a fifth from the others'.", "check_against_measurements": {"summary": "Against measurements on chalcogenide films and glasses, this method's mean error, and its root-mean-square error in a change, were: density 3% low and 4% (32 cases, and 1 with no value); Young's modulus 14% low and 20% (32 cases); index 7% high and 11% (18 cases); dielectric constant κ 4% high and 24% (8 cases, and 2 with no value); Tauc gap 22% low and 29% (27 cases). Over amorphous materials of all sorts, they were 1% high and 2% for 50 bond lengths, and 1% high and 13% for 53 coordination numbers. Between like materials the Tauc gap did no better than predicting no change. There were too few cases to judge dielectric constant κ. No formation energy or thermal conductivity was compared.", "properties": {"density": {"bar": "met", "least_change_taken_as_resolved": "10%"}, "Young's modulus": {"bar": "missed, with an error in a change of 20%, against a bar of 13% and 44% for predicting no change", "least_change_taken_as_resolved": "22%"}, "refractive index": {"bar": "missed, with an error in a change of 11%, against a bar of 3.5% and 22% for predicting no change", "least_change_taken_as_resolved": "13%"}, "mean bond length": {"bar": "missed, with an error in a change of 2.7% among films, against a bar of 2% and 22% for predicting no change", "least_change_taken_as_resolved": "4%"}, "mean coordination number": {"bar": "missed, with an error in a change of 13% (15% among films), against a bar of 10% and 69% for predicting no change", "least_change_taken_as_resolved": "17%"}}, "failed": {"Tauc gap, between like materials": "an error in a change of 29%, against a bar of 9% and 24% for predicting no change"}}, "atoms_in_the_cell": {"S": 23, "Sb": 12, "Si": 16, "Te": 49}, "density_g_per_cm3": 4.347, "youngs_modulus_gpa": 13.767, "mean_coordination": 2.5, "mean_bond_length_angstrom": 2.544, "formation_energy_ev_per_atom": -0.167, "bulk_modulus_gpa": 11.816, "shear_modulus_gpa": 5.272, "failures": [], "structure_from_the_learned_potential": {"cubic_cell_side_angstrom": 14.932, "positions_angstrom": {"S": [[10.674, 9.637, 13.878], [1.135, 9.478, 11.608], [1.048, 10.753, 2.126], [12.954, 11.582, 0.219], [10.72, 4.229, 7.57], [0.982, 8.14, 0.123], [3.708, 7.278, 12.928], [9.549, 6.463, 13.936], [2.174, 2.27, 3.561], [11.144, 7.397, 8.162], [3.439, 10.659, 14.08], [8.327, 9.047, 11.708], [14.065, 0.937, 3.58], [13.212, 12.535, 3.319], [10.035, 5.465, 10.761], [6.767, 5.226, 12.16], [0.746, 13.768, 1.062], [4.328, 10.956, 10.867], [0.804, 6.141, 12.181], [3.768, 8.55, 2.457], [0.844, 7.387, 3.545], [3.327, 7.312, 9.656], [13.563, 5.368, 9.43]], "Sb": [[7.187, 14.726, 6.611], [5.125, 10.96, 7.66], [2.485, 8.961, 4.597], [12.686, 2.48, 11.838], [5.567, 10.039, 12.931], [0.034, 2.864, 2.28], [5.863, 13.998, 10.267], [3.87, 14.188, 13.146], [10.06, 5.664, 2.204], [12.148, 8.0, 4.538], [9.07, 12.823, 3.964], [10.988, 12.67, 8.073]], "Si": [[11.67, 12.167, 1.87], [12.313, 5.664, 7.686], [2.078, 7.414, 1.828], [8.916, 8.478, 13.705], [2.2, 7.626, 11.443], [1.94, 6.589, 13.95], [2.614, 10.977, 12.123], [1.015, 0.788, 4.534], [9.959, 10.458, 11.996], [14.752, 3.683, 8.863], [2.082, 12.636, 2.295], [9.738, 5.833, 8.668], [8.341, 4.189, 11.101], [14.434, 12.141, 1.634], [7.692, 5.373, 14.082], [2.21, 6.789, 7.882]], "Te": [[7.1, 12.167, 14.054], [4.21, 13.741, 8.004], [13.271, 11.692, 6.774], [6.844, 0.674, 2.19], [7.77, 11.366, 8.689], [7.303, 3.41, 8.939], [5.432, 11.032, 4.878], [13.401, 2.174, 7.235], [6.019, 3.261, 2.542], [2.561, 5.089, 0.932], [5.199, 1.766, 6.316], [9.211, 2.208, 12.416], [3.965, 6.943, 5.987], [6.23, 6.427, 0.872], [11.994, 2.252, 0.972], [13.691, 5.796, 5.627], [1.895, 10.601, 8.012], [0.988, 2.182, 14.566], [1.855, 13.31, 4.737], [6.757, 3.837, 5.175], [6.574, 8.699, 5.939], [4.531, 1.271, 11.322], [8.229, 3.063, 14.891], [9.061, 10.496, 6.391], [10.157, 14.122, 1.542], [1.915, 4.298, 7.546], [0.472, 2.395, 10.89], [11.631, 10.377, 10.165], [9.147, 1.491, 5.453], [0.006, 12.381, 8.916], [9.607, 6.834, 4.727], [0.302, 8.343, 7.271], [11.006, 14.307, 5.533], [4.489, 12.553, 1.673], [7.173, 9.071, 0.545], [1.377, 13.159, 12.098], [12.541, 14.771, 9.47], [9.318, 12.853, 12.415], [12.923, 4.258, 14.127], [13.04, 0.238, 13.471], [10.167, 10.423, 2.902], [8.113, 0.485, 9.233], [11.412, 3.534, 3.386], [4.876, 14.44, 3.772], [7.351, 6.338, 8.26], [0.897, 0.869, 7.07], [12.395, 12.999, 11.684], [12.358, 7.298, 1.824], [3.377, 1.041, 0.342]]}}, "structure_relaxed_by_dft": {"cubic_cell_side_angstrom": 15.037, "positions_angstrom": {"S": [[10.762, 9.676, 14.084], [1.208, 9.502, 11.649], [1.097, 10.858, 2.039], [13.044, 11.709, 0.253], [10.737, 4.339, 7.683], [1.013, 8.217, 0.088], [3.733, 7.265, 12.991], [9.615, 6.495, 14.078], [2.076, 2.283, 3.557], [11.317, 7.483, 8.29], [3.566, 10.631, 14.076], [8.565, 9.089, 11.77], [14.075, 0.923, 3.483], [13.384, 12.55, 3.376], [10.134, 5.545, 10.89], [6.842, 5.363, 12.242], [0.742, 13.9, 1.057], [4.336, 11.154, 10.872], [0.809, 6.17, 12.271], [3.709, 8.592, 2.531], [0.734, 7.442, 3.502], [3.306, 7.247, 9.687], [13.637, 5.341, 9.509]], "Sb": [[7.403, 14.923, 6.636], [5.048, 11.293, 7.618], [2.394, 8.906, 4.66], [12.662, 2.563, 11.93], [5.641, 10.056, 12.806], [14.984, 2.902, 2.254], [6.001, 14.184, 10.299], [3.878, 14.288, 13.291], [9.991, 5.932, 2.298], [12.285, 8.09, 4.616], [9.201, 12.862, 4.092], [11.148, 12.527, 8.515]], "Si": [[11.809, 12.207, 1.962], [12.391, 5.703, 7.778], [2.035, 7.478, 1.827], [9.018, 8.516, 13.792], [2.229, 7.613, 11.509], [1.949, 6.641, 14.039], [2.671, 11.014, 12.175], [0.902, 0.789, 4.464], [10.169, 10.49, 12.167], [14.772, 3.633, 8.912], [2.104, 12.743, 2.228], [9.864, 5.974, 8.806], [8.396, 4.319, 11.166], [14.562, 12.247, 1.64], [7.733, 5.439, 14.18], [2.168, 6.722, 7.93]], "Te": [[7.193, 12.108, 14.03], [4.293, 14.062, 8.039], [13.341, 11.71, 6.95], [6.961, 0.611, 2.179], [7.718, 11.475, 8.747], [7.32, 3.663, 8.956], [5.426, 11.073, 4.845], [13.382, 2.201, 7.281], [6.158, 3.23, 2.418], [2.541, 5.156, 0.944], [5.414, 1.864, 6.191], [9.188, 2.267, 12.414], [3.885, 6.861, 6.01], [6.261, 6.482, 0.868], [11.986, 2.395, 0.958], [13.778, 5.819, 5.709], [1.924, 10.517, 8.087], [0.969, 2.295, 14.629], [1.879, 13.437, 4.671], [7.058, 3.778, 4.997], [6.539, 8.784, 6.004], [4.619, 1.265, 11.469], [8.205, 3.083, 14.947], [8.959, 10.295, 6.568], [10.283, 14.171, 1.717], [1.84, 4.231, 7.604], [0.349, 2.354, 10.964], [12.002, 10.378, 10.482], [9.402, 1.404, 5.353], [0.143, 12.399, 9.001], [9.733, 6.961, 4.92], [0.259, 8.3, 7.326], [11.107, 14.204, 5.801], [4.511, 12.645, 1.611], [7.147, 9.173, 0.391], [1.392, 13.191, 12.245], [12.683, 14.738, 9.61], [9.512, 12.915, 12.49], [12.97, 4.346, 14.19], [13.117, 0.368, 13.628], [10.3, 10.472, 2.992], [8.172, 0.682, 9.267], [11.377, 3.739, 3.355], [4.901, 14.537, 3.692], [7.469, 6.56, 8.462], [0.657, 0.744, 6.991], [12.53, 13.187, 11.942], [12.383, 7.433, 1.879], [3.345, 1.113, 0.295]]}}, "run_times": ["melt and quench on a learned NEP in LAMMPS, and an anneal on PET-MAD-S 1.6, 6 runs (100 atoms): 881 to 941 s each on 4 vCPUs (AMD EPYC).", "r²SCAN+rVV10 relaxation in VASP, 6 runs (100 atoms): 588 to 1,110 s each on 16 vCPUs (AMD EPYC, Intel Xeon).", "r²SCAN response to a field in VASP, with no result, 2 runs: 91 to 5,893 s each on 16 vCPUs (AMD EPYC).", "r²SCAN+rVV10 elastic constants in VASP, 6 runs (100 atoms): 715 to 1,676 s each on 16 vCPUs (AMD EPYC).", "HSE06 levels in VASP, 4 runs (100 atoms): 155 to 223 s each on 16 vCPUs (AMD EPYC, Intel Xeon).", "r²SCAN optical spectrum in VASP, 4 runs (100 atoms): 627 to 911 s each on 16 vCPUs (AMD EPYC, Intel Xeon).", "r²SCAN response to a field in VASP, 2 runs (100 atoms): 2,946 to 4,643 s each on 16 vCPUs (AMD EPYC).", "r²SCAN+rVV10 force constants in VASP, 2 runs (100 atoms): 517 to 568 s each on 16 vCPUs (AMD EPYC)."]}